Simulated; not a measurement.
{"formula": "Sc6FeSn2", "space_group": "P-62m", "property": "magnetocrystalline anisotropy and orbital moments", "method": {"name": "r²SCAN with spin–orbit coupling, in the projected form, by second variation, summed by tetrahedra", "program": "dft", "known_error": "On 20 ferromagnetic metals in our tests, given their measured structures and orders, it had the measured easy direction for 16 and the anisotropy constant within a factor of two for 10, but another order can reverse its sign. r²SCAN has no unique form for spins that can tilt. On 60 random magnets with small cells, in the DFT code but with smearing, older PAW data and coarser k-meshes, the spin–orbit part in its multicollinear form, which we trust less, differed from the projected form's by a median of 21%, and had the other sign for 6. In the projected form, second variation came within 10% of self-consistent runs for 56 of the 58 of those that had both."}, "notes": ["The anisotropy is for 0 K, and includes the dipolar energy. We haven't tested the orbital moments against measurements.", "An element's sites are numbered as they come in the structure.", "The remaining notes are on the crystal's structure and ground state.", "r²SCAN puts the magnetic metals Cr, Fe and Co too low in energy beside many of their compounds, so one that has been made can seem unstable, most of all where that element is among its competing phases.", "r²SCAN can give a metal moments that are too large, or that the real one lacks, and can choose the wrong order."], "structure": {"cell": {"a": 7.663, "c": 3.986}, "sites": [["Sc", "3f", 0.4015, 0, 0], ["Sc", "3g", 0.7638, 0, 0.5], ["Fe", "1a", 0, 0, 0], ["Sn", "2d", "1/3", "2/3", 0.5]], "relaxed_in": "r²SCAN", "starting_structure": "a calculated one from the Alexandria database"}, "values": {"anisotropy_constant_MJ_per_m3": -0.14, "anisotropy_energy_meV_per_magnetic_atom": -0.17, "easy_plane_at_right_angles_to": "c", "direction_is_clear_of_the_k_point_error": true, "spin_magnetisation_T": 0.06, "orbital_moments_μB": {"spins along c": {"Sc1": -0.009, "Sc2": -0.001, "Fe": 0.047}, "spins along a": {"Sc1": -0.002, "Sc2": -0.006, "Fe": 0.048}}}, "ground_state": {"method": "r²SCAN", "program": "dft", "energy_above_hull_meV_per_atom": 34, "magnetic_order": "ferrimagnetic"}, "notes_on_the_results": {"notes": ["Spin–orbit coupling is added to the collinear state by second variation. In r²SCAN the spin moments within atomic spheres are Sc1 0.32, Sc2 0.33, Fe −2.57 μB. The magnetic atoms are taken to be those of Fe.", "The spins lie in the plane at right angles to c. Along c they cost 0.173 meV per magnetic atom more, so K = −0.137 MJ/m³, to within about 0.013 from the k-points and how they are summed.", "In meV per magnetic atom, the energy along a less that along c is made of −0.153 from spin–orbit coupling in second variation with smearing, −0.017 from removing the smearing and −0.003 from the dipolar fields between the atoms (without a sample's shape). Half the change in each element's spin–orbit energy is Sc +0.011, Fe −0.132, Sn −0.029. That splits what two elements cause together equally between them, and would add up to the first part if second order were exact.", "Orbital moments are means over a site's atoms, projected on orthogonalised (Löwdin) atomic orbitals, in second variation, and positive where parallel to the atom's spin.", "The anisotropy field 2|K|/M would be 5.3 T, but no field, magnetic hardness or energy product is given as a value where μ₀M is under 0.2 T.", "The dipolar part is summed over the spin density of the run without spin–orbit coupling. It leaves out each atom's field on itself, taking an atom to be all the points that lie nearest to it. With touching spheres as the atoms, it would be −0.007 meV per magnetic atom, in place of −0.003.", "In its projected form, r²SCAN sees the spin density only along the direction that is being tested, so a tilt of the spins away from that direction has no exchange field.", "The finest k-mesh has 2,000 points. The directions' energies are summed on it by tetrahedra, which have no smearing but converge more slowly with the k-mesh. The density, the spin and orbital moments and the elements' shares have a Gaussian smearing of 0.1 eV. The PAW data and the cutoff, of 561 eV, are the defaults of the DFT code."]}, "run_times": {"this_property": ["r²SCAN single point (9 atoms, 250 k-points, spin-polarised): 85 s on 4 vCPUs (Intel Xeon).", "NumPy and SciPy, dipolar sum over the spin density: 12 s on 4 vCPUs (Intel Xeon).", "r²SCAN single point with force-theorem magnetic anisotropy, continued from the converged state (9 atoms, 250 k-points, 2,000-point k-mesh for the non-self-consistent bands, spin-polarised): 9.7 min on 4 vCPUs (Intel Xeon).", "Together these used 45 vCPU-minutes."]}}